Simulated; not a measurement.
{"formula": "Sc3Co2Si7", "space_group": "Cmmm", "property": "plasma frequency and Fermi velocity", "method": {"name": "r²SCAN", "program": "The DFT code and BoltzTraP2 26.3.1", "known_error": "In our tests on 28 metals, its plasma frequencies missed the measured ones by 13% in the median and were mostly too high, most of all in the magnets Fe and FeSn, at 1.7 and 2.6 times the measured."}, "notes": ["BoltzTraP2 interpolated the bands from 1332 irreducible k-points. The sums over the Fermi surface are at 300 K, without spin–orbit coupling. The plasma frequency is Drude's, unscreened. All electrons are taken to have one mean free path λ, which isn't calculated. Correlations that make electrons heavier are left out.", "The remaining notes are on the crystal's structure and ground state.", "r²SCAN puts the magnetic metals Cr, Fe and Co too low in energy beside many of their compounds, so one that has been made can seem unstable, most of all where that element is among its competing phases."], "structure": {"cell": {"a": 3.878, "b": 23.675, "c": 3.876}, "sites": [["Sc", "2a", 0, 0, 0], ["Sc", "4j", 0, 0.3162, 0.5], ["Co", "4i", 0, 0.1289, 0], ["Si", "2c", 0.5, 0, 0.5], ["Si", "4i", 0, 0.2214, 0], ["Si", "4i", 0, 0.4128, 0], ["Si", "4j", 0, 0.087, 0.5]], "relaxed_in": "r²SCAN", "starting_structure": "a guess, made by putting other elements into a known structure and scaling its cell"}, "values": {"plasma_frequency_eV": 4.0, "rms_fermi_velocity_1e5_m_per_s": 4.28, "resistivity_times_mean_free_path_1e-16_ohm_m2": 14.1, "lowest_plasma_frequency_eV": 2.71, "highest_plasma_frequency_eV": 4.54, "resistivity_times_mean_free_path_along_best_axis_1e-16_ohm_m2": 11.0, "resistivity_times_mean_free_path_along_worst_axis_1e-16_ohm_m2": 27.4}, "ground_state": {"method": "r²SCAN", "program": "dft", "energy_above_hull_meV_per_atom": 55, "magnetic_order": "none"}, "notes_on_the_results": {"notes": ["The plasma frequency is 4.54 eV along a, 4.48 along c and 2.71 along b, with a root mean square of 4.00. On their own k-mesh, these sums have 0.50 states per eV and atom at the Fermi level.", "The resistivity times λ is 11.0 × 10⁻¹⁶ Ω m² along a, 11.8 along c and 27.4 along b, with a harmonic mean of 14.1."]}, "run_times": {"this_property": ["r²SCAN single point with band energies, 7 runs (12 atoms, 240 k-points): from 9 s (bands at 90 k-points) to 28 s (bands at 1,332 k-points) on 16 vCPUs (AMD EPYC), summing to 1.9 min.", "BoltzTraP2, band interpolation and Boltzmann transport, 4 runs (12 atoms, 6 bands): from 3 s (90 irreducible k-points) to 9 s (1,332 irreducible k-points) on 4 vCPUs (AMD EPYC), summing to 21 s.", "Together these used 33 vCPU-minutes."]}}